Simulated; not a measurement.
{"formula": "Al2Ge2O7", "space_group": "P2_1/c", "property": "Seebeck coefficient against doping and temperature", "of": {"carriers": "holes"}, "method": {"name": "Boltzmann equation at a constant relaxation time, on HSE06's bands with spin–orbit coupling, as our own script fitted them to its levels and r²SCAN's", "program": "The DFT code and BoltzTraP2 26.3.1", "known_error": "In our only tests with gaps over 1 eV in r²SCAN, on three oxides and TiCoSb, whose gaps reach 2.2 eV, it fell short of all 14 measured coefficients, typically by a third. Our checks add no k-points between the lines that a note describes, so a value can occasionally be off by several times what they show, above all where many bands cross near an edge, as in a supercell."}, "notes": ["Each mass is that of one parabolic band with as many holes and the same conductivity or Seebeck coefficient.", "The values without an axis are for grains of all orientations side by side. In so low a symmetry the axes are the conductivity's principal ones, which are found anew at each doping and temperature.", "While one sign of carrier conducts, the coefficient depends on how the relaxation time changes with energy, and not on its length. The second set of values has scattering in proportion to the density of states, which in doped crystals missed measurements by more, nearly always falling short, and sometimes had the wrong sign.", "Doping only moves the Fermi level in the static crystal's bands, which is crude at 10²¹ per cm³. Phonon drag and polarons are left out, and whether the crystal can be so doped or so heated isn't calculated.", "The remaining notes are on the crystal's structure and ground state.", "The gap in r²SCAN is typically 20 to 30% too narrow, by our tests."], "caution": "Some of these results are doubtful; see the notes after them.", "values": {"net_doping_per_cm3": [1e+18, 1e+19, 1e+20, 1e+21], "seebeck_coefficient_microvolt_per_K": {"300 K": [745, 547, 351, 171], "600 K": [823, 624, 426, 230], "900 K": [857, 659, 460, 262]}, "seebeck_coefficient_with_scattering_by_density_of_states_microvolt_per_K": {"300 K": [666, 468, 275, 114], "600 K": [776, 578, 380, 193], "900 K": [832, 634, 436, 242]}, "seebeck_coefficient_by_axis_microvolt_per_K": {"best conducting": {"300 K": [746, 548, 352, 174], "600 K": [825, 626, 428, 232], "900 K": [858, 660, 462, 264]}, "second": {"300 K": [733, 535, 338, 148], "600 K": [801, 603, 404, 208], "900 K": [838, 639, 441, 244]}, "third": {"300 K": [757, 559, 361, 171], "600 K": [830, 632, 434, 238], "900 K": [867, 668, 470, 272]}}, "conductivity_over_relaxation_time_1e18_per_ohm_m_s": {"300 K": [0.012, 0.12, 1.2, 11], "600 K": [0.0091, 0.091, 0.9, 8.6], "900 K": [0.0073, 0.073, 0.73, 7.0]}, "conductivity_over_relaxation_time_by_axis_1e18_per_ohm_m_s": {"best conducting": {"300 K": [0.028, 0.28, 2.8, 26], "600 K": [0.022, 0.22, 2.2, 21], "900 K": [0.018, 0.18, 1.8, 17]}, "second": {"300 K": [0.0042, 0.042, 0.42, 3.8], "600 K": [0.0028, 0.028, 0.28, 2.6], "900 K": [0.0021, 0.021, 0.2, 1.9]}, "third": {"300 K": [0.0023, 0.023, 0.23, 2.3], "600 K": [0.0019, 0.019, 0.19, 1.9], "900 K": [0.0016, 0.016, 0.16, 1.6]}}, "fermi_level_below_the_valence_band_top_eV": {"300 K": [-0.15, -0.09, -0.03, 0.04], "600 K": [-0.38, -0.26, -0.14, -0.01], "900 K": [-0.62, -0.44, -0.26, -0.07]}, "conductivity_mass_in_electron_masses": {"300 K": [2.4, 2.4, 2.4, 2.6], "600 K": [3.1, 3.1, 3.1, 3.3], "900 K": [3.9, 3.9, 3.9, 4.0]}, "seebeck_mass_in_electron_masses": {"300 K": [7.0, 7.0, 7.1, 7.4], "600 K": [6.4, 6.4, 6.4, 6.2], "900 K": [5.6, 5.6, 5.6, 5.4]}, "highest_power_factor_over_relaxation_time_1e10_W_per_m_K2_s": {"300 K": 31, "600 K": 46, "900 K": 48}, "doping_at_that_power_factor_per_cm3": {"300 K": 1e+21, "600 K": 1e+21, "900 K": 1e+21}, "seebeck_coefficient_at_that_power_factor_microvolt_per_K": {"300 K": 171, "600 K": 230, "900 K": 262}, "gap_of_these_bands_eV": 5.46}, "structure": {"cell": {"a": 4.972, "b": 9.604, "c": 5.405, "beta": 104.47}, "sites": [["Al", "4e", 0.335, 0.1912, 0.6622], ["Ge", "4e", 0.1613, 0.6017, 0.3199], ["O", "2a", 0, 0, 0], ["O", "4e", 0.1016, 0.2194, 0.3303], ["O", "4e", 0.3067, 0.0092, 0.6436], ["O", "4e", 0.4306, 0.7113, 0.4969]], "relaxed_in": "r²SCAN", "starting_structure": "a calculated one from the Alexandria database"}, "ground_state": {"method": "r²SCAN", "program": "dft", "energy_above_hull_meV_per_atom": 73, "magnetic_order": "none"}, "notes_on_the_results": {"notes": ["The bands are r²SCAN's, corrected by a fit to HSE06's own levels at 39 k-points. Near the edges the fit misses a point that is left out of it by about 4 meV, on average.", "The bands have a gap of 5.46 eV, against a gap of 4.28 eV in r²SCAN with spin–orbit coupling.", "Within 0.3 eV of their top, the valence bands have maxima at Γ (one valley), at the zone-boundary point k = (0.5, 0, 0) (one valley, 0.02 eV lower), at the zone-boundary point k = (0, 0.5, 0) (one valley, 0.05 eV lower), at a point near k = (0.29, 0, 0.25) (2 valleys, 0.13 eV lower) and further off at other points. Here k is in the reciprocal axes of the conventional cell. Valleys with a barrier of under 15 meV between them count as one. Where two bands cross, the interpolation can make the crossing look like a valley.", "The sums count the calculated bands' states within 1.2 eV of the band edges, with BoltzTraP2's limit on the Fermi function's argument (fd._FD_XMAX) set to 60. For the second set, our script finds the mean squared velocity at each energy in bins of 0.005 meV, on up to eight randomly shifted k-meshes.", "BoltzTraP2 interpolated the bands from 634 k-points that symmetry leaves distinct, and misses further points near the edges by about 4 meV. The crystal's lattice planes lie up to 9.6 Å apart, so each k-point near a band edge was put on a line of 12 across the zone, at right angles to those planes. As a check, the sums were repeated with lines of half as many, and with a Fourier series that is smoother from one line to the next, each time with other random shifts. That changes the given tables of Seebeck coefficients and conductivities by 4% or less, with a coefficient's size taken as at least 86 μV/K and at most 500.", "The highest power factor is sought among the dopings of 10¹⁷ to 10²¹ per cm³ that give the coefficient the carriers' own sign, and leave the Fermi level within 0.5 eV of the gap. At 300, 600 and 900 K it is still rising at one of those limits.", "The remaining notes are on the crystal's structure and ground state.", "Another structure of this formula, a measured one (COD 1001676) in space group C2/c, lies 45 meV per atom below the crystal."]}, "run_times": {"this_property": ["r²SCAN+SOC single point with band energies, 6 runs (22 atoms, 40 k-points): from 18 s (bands at 22 k-points) to 61 s (bands at 79 k-points) on 16 vCPUs (Intel Xeon), summing to 3.5 min.", "Gaussian-process model of a hybrid's correction to the bands, 3 runs: 2 s each on 4 vCPUs (AMD EPYC), summing to 6 s.", "HSE06+SOC single point with band energies, 3 runs (22 atoms, 20 k-points, light settings): from 2.7 min to 4.0 min (both of those: bands at 9 k-points) on 16 vCPUs (Intel Xeon), summing to 9.4 min.", "r²SCAN+SOC single point with band energies, 4 runs (22 atoms, 40 k-points): from 43 s to 99 s (both of those: bands at 97 k-points) on 16 vCPUs (Intel Xeon), summing to 5.0 min.", "BoltzTraP2, band interpolation and Boltzmann transport, 3 runs (22 atoms, 12 bands): from 24 s to 33 s (both of those: 634 irreducible k-points) on 4 vCPUs (Intel Xeon), summing to 83 s.", "BoltzTraP2, band interpolation and search for valleys (22 atoms, 12 bands, 251 irreducible k-points): 4 s on 4 vCPUs (Intel Xeon).", "Together these used 4.9 vCPU-hours."]}}